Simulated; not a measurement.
{"formula": "TaRu7", "space_group": "P-6m2", "property": "plasma frequency and Fermi velocity", "method": {"name": "r²SCAN", "program": "The DFT code and BoltzTraP2 26.3.1", "known_error": "In our tests on 28 metals, its plasma frequencies missed the measured ones by 13% in the median and were mostly too high, most of all in the magnets Fe and FeSn, at 1.7 and 2.6 times the measured."}, "notes": ["BoltzTraP2 interpolated the bands from 976 irreducible k-points. The sums over the Fermi surface are at 300 K, without spin–orbit coupling. The plasma frequency is Drude's, unscreened. All electrons are taken to have one mean free path λ, which isn't calculated. Correlations that make electrons heavier are left out."], "structure": {"cell": {"a": 5.467, "c": 4.331}, "sites": [["Ta", "1a", 0, 0, 0], ["Ru", "1d", "1/3", "2/3", 0.5], ["Ru", "3j", 0.4965, 0.5035, 0], ["Ru", "3k", 0.8284, 0.1716, 0.5]], "relaxed_in": "r²SCAN", "starting_structure": "an ordered model of a disordered alloy, made by putting other elements into a structure from the Materials Project or the Crystallography Open Database and relaxing it with the learned potential PET-OMat"}, "values": {"plasma_frequency_eV": 5.75, "rms_fermi_velocity_1e5_m_per_s": 4.08, "resistivity_times_mean_free_path_1e-16_ohm_m2": 6.64, "lowest_plasma_frequency_eV": 5.29, "highest_plasma_frequency_eV": 6.58, "resistivity_times_mean_free_path_along_best_axis_1e-16_ohm_m2": 4.69, "resistivity_times_mean_free_path_along_worst_axis_1e-16_ohm_m2": 8.38}, "ground_state": {"method": "r²SCAN", "program": "dft", "energy_above_hull_meV_per_atom": 39, "magnetic_order": "none"}, "notes_on_the_results": {"notes": ["The plasma frequency is 5.29 eV in the ab plane and 6.58 along c, with a root mean square of 5.75.", "The resistivity times λ is 8.38 × 10⁻¹⁶ Ω m² in the ab plane and 4.69 along c, with a harmonic mean of 6.64."]}, "run_times": {"this_property": ["r²SCAN single point with band energies, 2 runs (8 atoms, 441 k-points): 11 s (bands at 72 k-points) and 24 s (bands at 152 k-points) on 4 vCPUs.", "r²SCAN single point with band energies, 5 runs (8 atoms, 441 k-points): from 10 s (bands at 363 k-points) to 23 s (bands at 976 k-points) on 16 vCPUs (AMD EPYC), summing to 70 s.", "BoltzTraP2, band interpolation and Boltzmann transport, 4 runs (8 atoms, 11 bands): from 9 s (72 irreducible k-points) to 19 s (976 irreducible k-points) on 4 vCPUs (Intel Xeon), summing to 51 s.", "Together these used 24 vCPU-minutes."]}}